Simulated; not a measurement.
{"formula": "Y2Sn3", "space_group": "P4/m", "property": "orbital make-up of the electronic states", "method": {"name": "r²SCAN, with Löwdin's projections of the states", "program": "our DFT code", "known_error": "In our tests on 61 crystals, our DFT code and VASP agreed within 0.05 eV on a centre and 1 point on a share nine times in ten, but another choice of orbitals often changes a share by 10 to 60% of itself, and typically moves a centre by 0.1 eV, or by 0.3 for an early metal's d and 0.7 for a metal's p."}, "notes": ["Our DFT code projects the states on free atoms' orbitals, made orthogonal by Löwdin's method, and our own script averages over energy, so counts and shares are approximate.", "A shell's centre is the mean energy of the middle 80% of its filled states, over all its element's atoms, and its marks are the means around their 10% and 90% points. Its count includes its share of the bonds, so a formally empty shell has one too.", "Energies are from the Fermi level, and states are counted down to −17 eV. A shell may have gaps between its marks, so its centre is a mean and needn't be a level. Weight in a distant band can pull a mark far out, and the centre too.", "Densities of states are of both spins, and are converged to about 5%, except beside narrow peaks and in dips. Those at the Fermi level are averaged over about 0.1 eV, so beside a steep edge they take in its tail.", "The rest of the states lies in shells that aren't named, such as most elements' outer s, or in no orbital, as between the atoms. Most metals' empty p shells aren't projected on, so their neighbours' counts and shares take in part of that weight.", "The d shell of Y is wide enough to take in part of the neighbours' states, so its weight in the filled states and at the Fermi level can be too high.", "These states are calculated without spin–orbit coupling, which would split Sn 5p."], "structure": {"cell": {"a": 7.65, "c": 4.535}, "sites": [["Y", "4j", 0.1933, 0.349, 0], ["Sn", "1a", 0, 0, 0], ["Sn", "1d", 0.5, 0.5, 0.5], ["Sn", "4k", 0.1044, 0.667, 0.5]], "relaxed_in": "r²SCAN", "starting_structure": "a calculated one from the Alexandria database"}, "values": {"filled_shells": {"Y 4d": {"electrons_per_atom": 2.2, "centre_eV": -2.13, "lower_mark_eV": -6.9, "upper_mark_eV": -0.3}, "Sn 5s": {"electrons_per_atom": 1.4, "centre_eV": -7.32, "lower_mark_eV": -9.3, "upper_mark_eV": -3.4}, "Sn 5p": {"electrons_per_atom": 2.7, "centre_eV": -2.53, "lower_mark_eV": -6.1, "upper_mark_eV": -0.7}}, "states_at_the_fermi_level_per_eV_per_atom": 0.39, "mean_states_per_eV_per_atom_in_ranges_from_the_fermi_level": {"−1.5 to 0 eV": 0.55, "−0.3 to 0 eV": 0.51, "0 to 0.3 eV": 0.41, "0 to 1.5 eV": 0.49}, "shares_at_the_fermi_level_percent": {"Y 4d": 46, "Sn 5p": 43, "Sn 5s": 7, "the rest": 4}, "states_at_the_fermi_level_per_eV_per_atom_of_its_element": {"Y 4d": 0.45, "Sn 5s": 0.043, "Sn 5p": 0.28}}, "ground_state": {"method": "r²SCAN", "program": "our DFT code", "energy_above_hull_meV_per_atom": 54, "magnetic_order": "none"}, "notes_on_the_results": {"notes": ["Within 1.5 eV of the Fermi level the density of states, per eV and atom and averaged over about 0.1 eV, is highest (0.91) at −0.45 eV. It stays above half of that from −0.62 to −0.08 eV. Within 1.5 eV of the Fermi level it is lowest (0.27) at +0.50 eV.", "The remaining notes are on the crystal's structure and ground state.", "Another structure of this formula, one built by analogy with a form of Ce₂Sn₃, in space group P-1, lies 20 meV per atom below the crystal."]}, "run_times": {"this_property": ["Our DFT code, r²SCAN single point with density of states (10 atoms, 200 k-points, 1,215-point k-mesh for the density of states): 22 s on 16 vCPUs (AMD EPYC)."]}}